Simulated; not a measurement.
{"formula": "Rb3K5Br8", "space_group": "R-3m", "property": "effective masses", "method": {"name": "r²SCAN+rVV10 without spin–orbit coupling or phonons, as the bare bands' conductivity masses, averaged over each edge's carriers at 300 K", "program": "The DFT code and BoltzTraP2 26.3.1", "known_error": "We have no test on bands as narrow as its holes', whose masses depend strongly on the functional, and whose real carriers often hop as small polarons, while in our tests the electrons' masses of 12 semiconductors were 8% off HSE06's."}, "notes": ["A carrier's mass is the harmonic mean over directions.", "The distance to the next band is the least at one k-point, among the states within 0.1 eV of the edge.", "The remaining notes are on the crystal's structure and ground state.", "The gap of a halide in r²SCAN+rVV10 is typically 25 to 35% too narrow, by our tests."], "values": {"electron_mass_mₑ": 0.39, "electron_density_of_states_mass_mₑ": 0.38, "effective_density_of_conduction_states_at_300_K_per_cm3": 5.9e+18, "conduction_bottom_at": "Γ", "distance_to_the_next_conduction_band_eV": 1.07, "hole_mass_mₑ": 3.1, "hole_masses_by_direction_mₑ": {"in the ab plane": 3.1, "along c": 3.1}, "hole_density_of_states_mass_mₑ": 5.6, "effective_density_of_valence_states_at_300_K_per_cm3": 3.3e+20, "valence_top_at": "Γ", "distance_to_the_next_valence_band_eV": 0.0}, "structure": {"cell": {"a": 9.409, "c": 23.094}, "sites": [["Rb", "9d", 0.5, 0, 0.5], ["K", "3a", 0, 0, 0], ["K", "3b", 0, 0, 0.5], ["K", "9e", 0.5, 0, 0], ["Br", "6c", 0, 0, 0.2544], ["Br", "18h", 0.1638, 0.8362, 0.5862]], "relaxed_in": "r²SCAN+rVV10", "starting_structure": "a calculated one from the Alexandria database"}, "ground_state": {"method": "r²SCAN+rVV10", "program": "dft", "energy_above_hull_meV_per_atom": 4, "magnetic_order": "none"}, "notes_on_the_results": {"notes": ["Three bands meet at the valence top, to within 5 meV."]}, "run_times": {"this_property": ["r²SCAN+rVV10 single point with band energies, 6 runs (16 atoms, 16 k-points): from 8 s (bands at 16 k-points) to 39 s (bands at 320 k-points) on 16 vCPUs, summing to 2.2 min.", "BoltzTraP2, band interpolation and Boltzmann transport (16 atoms, 18 bands, 259 irreducible k-points): 11 s on 4 vCPUs (AMD EPYC).", "Together these used 36 vCPU-minutes."]}}